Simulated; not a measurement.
{"formula": "SrY", "space_group": "P4/nmm", "property": "relaxed structure and formation energy", "method": {"name": "r²SCAN", "program": "dft", "known_error": "On alloys and other crystals with few anions or none in our tests, it missed measured formation enthalpies by 0.05 eV per atom and volumes by 1.5% on average. Its competing phases and elements may have used any of our builds. Put on one zero, their energies agreed within 0.13 meV per atom in nine of ten, but about one magnetic run in fifty ended in another state."}, "notes": ["A learned potential took the relaxation's first steps, and DFT finished it. No distortion of lower symmetry was looked for, except any that an order of spins or orbitals brings, so the crystal may be unstable against one.", "In our tests the cohesive energies of 22 transition metals missed by 0.4 eV per atom on average, and a compound carries its elements' errors in proportion.", "The states at the Fermi level are averaged over about 0.1 eV.", "r²SCAN can give a metal moments that are too large, or that the real one lacks, and can choose the wrong order."], "caution": "Some of these results are doubtful; see the notes after them.", "structure": {"origin_choice": 2, "cell": {"a": 3.986, "c": 10.91}, "sites": [["Sr", "2c", 0.25, 0.25, 0.1559], ["Y", "2c", 0.25, 0.25, 0.5931]], "relaxed_in": "r²SCAN", "before_relaxation": {"source": "a calculated one from the Alexandria database", "space_group": "P4/nmm", "origin_choice": 2, "cell": {"a": 3.884, "c": 10.97}, "sites": [["Sr", "2c", 0.25, 0.25, 0.1509], ["Y", "2c", 0.25, 0.25, 0.5967]]}}, "values": {"formation_energy_eV_per_atom": null, "energy_above_hull_meV_per_atom": null, "cohesive_energy_eV_per_atom": 2.83, "band_gap_eV": 0.0, "states_at_fermi_level_per_eV_per_atom": 0.87, "unenhanced_sommerfeld_coefficient_mJ_per_K2_per_mol_of_atoms": 2.05, "density_g_per_cm3": 3.38, "volume_Å3_per_atom": 43.34, "magnetic_order": "ferromagnetic", "kind_of_order_is_decided_in_this_method": true, "net_moment_μB_per_formula_unit": 0.26, "dimensions_of_bonding": 3, "is_polar": false, "nearest_neighbours_Å": {"Y–Y": 3.47, "Sr–Y": 3.93}, "neighbours": {"Sr": "4 Y at 3.93 Å and 8 Sr (4 at 3.99 and 4 at 4.42 Å)", "Y": "8 Y (4 at 3.47 and 4 at 3.99 Å) and 4 Sr at 3.93 Å [cuboctahedron]"}, "lowest_mixture_of_other_formulas": null, "energy_above_that_mixture_meV_per_atom": null}, "notes_on_the_results": {"notes": ["Another structure of this formula, one from the Materials Project in space group P-6m2, lies 76 meV per atom above the crystal.", "A distortion to a lower symmetry shifts atoms by up to 0.01 Å, which is averaged out in the structure that is given."]}, "run_times": {"relaxation_and_ground_state": ["The learned potential PET-MAD, first guess at the structure, which DFT may not use (4 atoms): 11 s on 4 vCPUs (Intel Xeon).", "r²SCAN single point, 7 runs: from 9 s (4 atoms, 256 k-points, light settings) to 57 s (8 atoms, 128 k-points, spin-polarised, light settings) on 4 vCPUs (Intel Xeon), summing to 3.3 min.", "r²SCAN single point, 2 runs (spin-polarised, light settings): 12 s (8 atoms, 128 k-points) and 14 s (16 atoms, 64 k-points) on 16 vCPUs (AMD EPYC).", "r²SCAN relaxation (4 atoms, 256 k-points, spin-polarised, 7 steps): 56 s on 4 vCPUs (Intel Xeon).", "r²SCAN relaxation, 5 runs (spin-polarised): from 26 s (8 atoms, 128 k-points, 8 steps) to 2.2 min (8 atoms, 648 k-points, 4 steps) on 16 vCPUs, summing to 5.2 min.", "r²SCAN single point, 3 runs (spin-polarised): from 2.6 min to 3.9 min (both of those: 4 atoms, 1,296 k-points) on 4 vCPUs (Intel Xeon), summing to 9.5 min.", "r²SCAN relaxation, 2 runs (4 atoms, spin-polarised): 4.3 min (256 k-points, 8 steps) and 17 min (1,200 k-points, 7 steps) on 4 vCPUs (Intel Xeon).", "r²SCAN relaxation, 4 runs (spin-polarised): from 55 s (4 atoms, 256 k-points, 2 steps) to 6.7 min (8 atoms, 128 k-points, 7 steps) on 4 vCPUs (Intel Xeon), summing to 16 min.", "r²SCAN single point with band energies (4 atoms, 1,200 k-points, bands at 126 k-points, spin-polarised): 2.8 min on 4 vCPUs (Intel Xeon).", "Together these used 5.1 vCPU-hours."]}}